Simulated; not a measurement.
{"formula": "VCr3Ir4", "space_group": "I4/mmm", "property": "orbital make-up of the electronic states", "method": {"name": "r²SCAN, with Löwdin's projections of the states", "program": "our DFT code", "known_error": "In our tests on 61 crystals, our DFT code and VASP agreed within 0.05 eV on a centre and 1 point on a share nine times in ten, but another choice of orbitals often changes a share by 10 to 60% of itself, and typically moves a centre by 0.1 eV, or by 0.3 for an early metal's d and 0.7 for a metal's p."}, "notes": ["Our DFT code projects the states on free atoms' orbitals, made orthogonal by Löwdin's method, and our own script averages over energy, so counts and shares are approximate.", "A shell's centre is the mean energy of the middle 80% of its filled states, over all its element's atoms, and its marks are the means around their 10% and 90% points. Its count includes its share of the bonds, so a formally empty shell has one too.", "Energies are from the Fermi level, and states are counted down to −12 eV, or −17 for V 3d and Cr 3d. A shell may have gaps between its marks, so its centre is a mean and needn't be a level. Weight in a distant band can pull a mark far out, and the centre too.", "Densities of states are of both spins, and are converged to about 5%, except beside narrow peaks and in dips. Those at the Fermi level are averaged over about 0.1 eV, so beside a steep edge they take in its tail.", "The rest of the states lies in shells that aren't named, such as most elements' outer s, or in no orbital, as between the atoms. Most metals' empty p shells aren't projected on, so their neighbours' counts and shares take in part of that weight.", "These states are calculated without spin–orbit coupling, which would split Ir 5d.", "The remaining notes are on the crystal's structure and ground state.", "r²SCAN puts the magnetic metals Cr, Fe and Co too low in energy beside many of their compounds, so one that has been made can seem unstable, most of all where that element is among its competing phases.", "r²SCAN can give a metal moments that are too large, or that the real one lacks, and can choose the wrong order.", "r²SCAN's large moments on Cr made several metals' volumes over 5% too large in our tests."], "structure": {"cell": {"a": 3.879, "c": 14.556}, "sites": [["V", "2a", 0, 0, 0], ["Cr", "2b", 0, 0, 0.5], ["Cr", "4e", 0, 0, 0.25], ["Ir", "8g", 0, 0.5, 0.1215]], "relaxed_in": "r²SCAN", "starting_structure": "a calculated one from the Alexandria database"}, "values": {"filled_shells": {"V 3d": {"electrons_per_atom": 3.8, "centre_eV": -2.47, "lower_mark_eV": -5.2, "upper_mark_eV": -0.3}, "Cr 3d": {"electrons_per_atom": 5.0, "centre_eV": -2.08, "lower_mark_eV": -4.9, "upper_mark_eV": -0.4}, "Ir 5d": {"electrons_per_atom": 7.9, "centre_eV": -3.33, "lower_mark_eV": -5.4, "upper_mark_eV": -0.9}}, "states_at_the_fermi_level_per_eV_per_atom": 0.78, "mean_states_per_eV_per_atom_in_ranges_from_the_fermi_level": {"−1.5 to 0 eV": 1.21, "−0.3 to 0 eV": 1.08, "0 to 0.3 eV": 0.71, "0 to 1.5 eV": 0.73}, "shares_at_the_fermi_level_percent": {"Cr 3d": 37, "Ir 5d": 33, "V 3d": 15, "the rest": 15}, "states_at_the_fermi_level_per_eV_per_atom_of_its_element": {"V 3d": 0.94, "Cr 3d": 0.77, "Ir 5d": 0.51}}, "ground_state": {"method": "r²SCAN", "program": "our DFT code", "energy_above_hull_meV_per_atom": 15, "magnetic_order": "antiferromagnetic"}, "notes_on_the_results": {"notes": ["Within 1.5 eV of the Fermi level the density of states, per eV and atom and averaged over about 0.1 eV, is highest (1.66) at −0.75 eV. Within 1.5 eV of the Fermi level it is lowest (0.52) at +0.75 eV."]}, "run_times": {"this_property": ["Our DFT code, r²SCAN single point with density of states (16 atoms, 243 k-points, 1,445-point k-mesh for the density of states, spin-polarised): 49 s on 16 vCPUs (AMD EPYC)."]}}